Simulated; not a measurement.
{"series": "Ions by the loss of X from In(NHMe2)X3, in the gas", "what_changes": "the ligand X", "about": "These values are gathered from the members' own records, and the series may have further members that aren't given here. A pair of members is compared in the methods that have both. The methods disagree on it if two put it in opposite orders, each by more than any stated margin, and it's otherwise too close to tell if one is within that margin. Signs are counted likewise. A percentage is null where the mean size is within the margin. Agreement between methods doesn't show that they're right.", "quantities": [{"quantity": "the threshold at 0 K of dissociative attachment, with the electron on what is lost, in eV"}, {"quantity": "the threshold at 0 K of dissociative ionisation, in eV", "methods_and_checks": ["A threshold is the least energy that an electron has to bring for the parts at rest, with no barrier or resonance calculated, and a negative one means that the step gives out energy. Single points in PySCF, in a triple-zeta basis with diffuse functions (quadruple zeta for CCSD(T)), on ωB97X-D3(BJ) structures, with a shared spin–orbit shift and, unless the value is vertical, zero-point energy. A member may never have been made. Each ion has the lowest form that any start reached. Other isomers weren't searched for, and may lie lower. The check that follows covers only the members that are marked as within it. On 16 measured thresholds of dissociative ionisation (of halomethanes, three hydrides and three carbonyls), ωB97M-V is off by a mean of 0.25 eV (2.1%), which passes the limit of 3% that was set beforehand, as do its trends."], "members": [{"member": "e⁻ + InH3(NHMe2) → InH2(NHMe2)⁺ + H + 2 e⁻ (X = H)", "ωB97M-V": 8.64, "PBE0-D3(BJ)": 8.51, "r²SCAN-D4": 8.61, "B2GP-PLYP-D3(BJ)": 8.49, "CCSD(T)": 8.64}, {"member": "e⁻ + InMe3(NHMe2) → InMe2(NHMe2)⁺ + CH3 + 2 e⁻ (X = Me)", "ωB97M-V": 7.81, "PBE0-D3(BJ)": 7.65, "r²SCAN-D4": 7.56, "B2GP-PLYP-D3(BJ)": 7.67, "CCSD(T)": 7.81}, {"member": "e⁻ + InF3(NHMe2) → InF2(NHMe2)⁺ + F + 2 e⁻ (X = F)", "ωB97M-V": 12.05, "PBE0-D3(BJ)": 11.89, "r²SCAN-D4": 12.06, "B2GP-PLYP-D3(BJ)": 12.03, "CCSD(T)": 12.13}, {"member": "e⁻ + InCl3(NHMe2) → InCl2(NHMe2)⁺ + Cl + 2 e⁻ (X = Cl)", "ωB97M-V": 10.85, "PBE0-D3(BJ)": 10.76, "r²SCAN-D4": 10.85, "B2GP-PLYP-D3(BJ)": 10.78, "CCSD(T)": 10.84}, {"member": "e⁻ + InBr3(NHMe2) → InBr2(NHMe2)⁺ + Br + 2 e⁻ (X = Br)", "ωB97M-V": 10.07, "PBE0-D3(BJ)": 10.09, "r²SCAN-D4": 10.16, "B2GP-PLYP-D3(BJ)": 10.1, "CCSD(T)": 10.13}], "agreement": {"margin": 0.05, "all methods": {"on_each_member's_sign": {"agree": 5, "disagree": 0}, "on_each_pair's_order": {"agree": 10, "disagree": 0}}, "PBE0-D3(BJ) against ωB97M-V": {"on_each_member's_sign": {"agree": 5, "disagree": 0}, "on_each_pair's_order": {"agree": 10, "disagree": 0}, "mean_difference": -0.104, "mean_absolute_difference_as_percent_of_the_mean_size": 1.1, "mean_absolute_difference_in_changes_between_members_as_percent_of_their_mean_size": 4.0}, "r²SCAN-D4 against ωB97M-V": {"on_each_member's_sign": {"agree": 5, "disagree": 0}, "on_each_pair's_order": {"agree": 10, "disagree": 0}, "mean_difference": -0.036, "mean_absolute_difference_as_percent_of_the_mean_size": 0.8, "mean_absolute_difference_in_changes_between_members_as_percent_of_their_mean_size": 6.7}, "B2GP-PLYP-D3(BJ) against ωB97M-V": {"on_each_member's_sign": {"agree": 5, "disagree": 0}, "on_each_pair's_order": {"agree": 10, "disagree": 0}, "mean_difference": -0.07, "mean_absolute_difference_as_percent_of_the_mean_size": 0.8, "mean_absolute_difference_in_changes_between_members_as_percent_of_their_mean_size": 4.5}, "CCSD(T) against ωB97M-V": {"on_each_member's_sign": {"agree": 5, "disagree": 0}, "on_each_pair's_order": {"agree": 10, "disagree": 0}, "mean_difference": 0.026, "mean_absolute_difference_as_percent_of_the_mean_size": 0.3, "mean_absolute_difference_in_changes_between_members_as_percent_of_their_mean_size": 2.2}}}, {"quantity": "the threshold at 0 K of dissociative attachment, with the electron on what remains, in eV"}]}